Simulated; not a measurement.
{"material": "amorphous Si₃₅B₂₈Ca₂₂Al₁₅ oxide", "family": "silicate glasses and oxynitrides", "design": {"base": "Si", "second": "B", "second_percent": 28, "third": "Al", "third_percent": 15, "fourth": "Ca", "fourth_percent": 22, "nitrogen": 0}, "nominal_atomic_percent": {"Al": 5.85, "B": 10.92, "Ca": 8.58, "O": 61.01, "Si": 13.65}, "method": "One cell of this glass, which learned potentials quenched from the melt and DFT then relaxed. One cell's values scatter about the glass's. Springs kept the hot anions from pairing. So fast a quench leaves more disorder than a real glass has, and the composition may really crystallise or unmix. VASP then calculated the cells in r²SCAN+rVV10 at one k-point, without spin. A cell counts as relaxed if no force is over 0.15 eV/Å. A learned potential proposes how the ions follow a strain or a field, and directions in which it slides are pinned. That can leave one cell's modulus a fifth too high. The moduli are Voigt's averages, an upper bound. Neighbours are counted within 1.32 times the cation's usual distance to its three nearest anions, and their means are over the cations. The mean bond length averages each kind of bond's median. The formation energy is from the elements' crystals and molecules, whose runs had their own cutoff and k-meshes, with no correction. The electrons' responses are plain r²SCAN's. The spectrum is of independent electrons on a finer mesh, with the empty bands raised by HSE06's shift. Tauc's line is fitted where α is 30,000 to 200,000 per cm, and no gap is given where it ends well below the cells' lowest transitions. The index is at 633 nm, from ε∞ in a finite field, with that spectrum's dispersion.", "check_against_measurements": {"summary": "Against measurements on dense films and bulk glasses of oxides and oxynitrides, this method's mean error, and its root-mean-square error in a change, were: density 1% low and 5% (45 cases); Young's modulus 18% low and 21% (29 cases); index 1% high and 3% (34 cases); dielectric constant κ 3% low and 37% (76 cases); Tauc gap 13% low and 23% (31 cases, and 1 with no value). Over amorphous materials of all sorts, they were 1% high and 2% for 50 bond lengths, and 1% high and 13% for 53 coordination numbers. No formation energy or thermal conductivity was compared.", "properties": {"density": {"bar": "met", "least_change_taken_as_resolved": "12%"}, "Young's modulus": {"bar": "missed, with an error in a change of 21% (23% among films), against a bar of 11% and 64% for predicting no change", "least_change_taken_as_resolved": "26%"}, "refractive index": {"bar": "missed, with an error in a change of 4.1% among films, against a bar of 3.5% and 19% for predicting no change", "least_change_taken_as_resolved": "7%"}, "dielectric constant κ": {"bar": "missed, with an error in a change of 37% (45% among films), against a bar of 15% and 90% for predicting no change", "least_change_taken_as_resolved": "57%"}, "Tauc gap": {"bar": "missed, with an error in a change of 23%, against a bar of 9% and 39% for predicting no change", "least_change_taken_as_resolved": "26%"}, "mean bond length": {"bar": "missed, with an error in a change of 2.7% among films, against a bar of 2% and 22% for predicting no change", "least_change_taken_as_resolved": "4%"}, "mean coordination number": {"bar": "missed, with an error in a change of 13% (15% among films), against a bar of 10% and 69% for predicting no change", "least_change_taken_as_resolved": "17%"}}}, "atoms_in_the_cell": {"Al": 6, "B": 10, "Ca": 8, "O": 60, "Si": 14}, "density_g_per_cm3": 2.595, "youngs_modulus_gpa": 62.324, "mean_coordination": 4.368, "mean_bond_length_angstrom": 1.876, "formation_energy_ev_per_atom": -2.981, "static_dielectric_constant": 6.656, "refractive_index": 1.584, "tauc_gap_ev": 6.751, "bulk_modulus_gpa": 46.913, "shear_modulus_gpa": 24.372, "electronic_dielectric_constant": 2.474, "hse06_gap_between_levels_at_gamma_ev": 5.867, "failures": [], "structure_from_the_learned_potential": {"cubic_cell_side_angstrom": 10.761, "positions_angstrom": {"Al": [[1.612, 0.081, 7.325], [0.22, 5.293, 10.588], [6.949, 7.549, 7.517], [4.965, 5.303, 0.075], [1.016, 6.936, 8.381], [8.685, 3.157, 2.877]], "B": [[8.649, 2.042, 9.159], [4.464, 3.934, 5.36], [3.737, 3.164, 1.522], [2.636, 4.11, 9.715], [0.382, 0.289, 2.978], [3.696, 7.973, 2.107], [1.541, 7.719, 0.784], [10.156, 1.941, 7.152], [10.215, 8.789, 3.667], [2.128, 2.158, 3.245]], "Ca": [[3.359, 10.74, 0.396], [9.157, 8.145, 10.433], [9.93, 4.925, 6.947], [8.14, 0.283, 3.493], [5.111, 7.301, 4.919], [2.799, 9.886, 4.074], [2.916, 5.563, 3.162], [6.308, 2.574, 0.891]], "O": [[4.54, 8.653, 8.768], [8.518, 1.786, 1.748], [6.692, 4.802, 10.68], [2.701, 6.829, 8.832], [7.143, 8.085, 9.215], [2.595, 7.231, 1.492], [3.417, 7.553, 6.505], [10.546, 0.398, 1.726], [7.612, 7.114, 4.114], [4.514, 7.173, 2.801], [5.447, 6.596, 7.617], [6.719, 8.798, 6.31], [5.193, 2.87, 4.734], [8.343, 6.806, 6.736], [6.62, 0.525, 5.151], [5.16, 7.03, 10.743], [2.139, 7.604, 4.335], [2.804, 1.275, 6.949], [8.075, 10.293, 0.73], [9.693, 5.62, 4.893], [5.958, 0.162, 7.574], [0.214, 8.414, 8.896], [10.106, 10.251, 10.303], [1.702, 4.399, 10.687], [10.715, 5.669, 8.904], [9.413, 1.803, 10.218], [1.836, 10.571, 9.086], [0.445, 6.948, 0.52], [3.837, 3.677, 6.553], [5.643, 9.645, 0.072], [1.808, 0.883, 2.814], [9.37, 4.912, 0.377], [6.073, 0.656, 2.062], [4.738, 2.209, 8.548], [9.208, 2.529, 7.992], [1.675, 9.445, 6.253], [10.301, 3.455, 3.386], [9.82, 8.327, 4.893], [0.484, 9.649, 3.435], [7.84, 2.495, 4.287], [1.588, 9.035, 0.323], [10.374, 2.8, 6.056], [2.796, 3.126, 2.57], [9.347, 8.497, 2.596], [6.815, 8.98, 2.498], [7.85, 6.826, 1.33], [3.691, 9.32, 2.067], [6.756, 2.559, 6.78], [2.286, 3.222, 8.686], [4.023, 2.109, 0.767], [4.554, 9.74, 5.353], [1.692, 2.55, 4.49], [0.884, 6.851, 6.651], [10.741, 0.777, 7.302], [4.445, 4.355, 1.514], [4.399, 5.119, 4.773], [3.899, 4.593, 9.696], [10.387, 0.96, 4.082], [7.258, 1.859, 9.254], [7.597, 4.323, 2.235]], "Si": [[7.864, 7.757, 2.657], [6.548, 10.119, 1.333], [5.646, 8.285, 9.906], [9.351, 0.664, 0.667], [1.901, 7.852, 5.885], [8.916, 6.938, 5.189], [0.072, 2.476, 4.523], [7.9, 5.196, 0.922], [3.993, 7.29, 7.986], [6.159, 1.699, 8.025], [0.744, 9.641, 9.796], [3.385, 2.59, 7.658], [6.563, 2.187, 5.206], [5.855, 10.153, 6.126]]}}, "structure_relaxed_by_dft": {"cubic_cell_side_angstrom": 10.754, "positions_angstrom": {"Al": [[1.612, 0.074, 7.311], [0.215, 5.28, 10.6], [6.948, 7.539, 7.519], [4.972, 5.324, 0.065], [1.005, 6.926, 8.375], [8.671, 3.173, 2.871]], "B": [[8.654, 2.041, 9.153], [4.449, 3.919, 5.352], [3.748, 3.169, 1.512], [2.632, 4.115, 9.72], [0.396, 0.287, 2.973], [3.713, 7.961, 2.095], [1.539, 7.707, 0.791], [10.152, 1.933, 7.137], [10.222, 8.778, 3.673], [2.147, 2.164, 3.241]], "Ca": [[3.314, 10.751, 0.421], [9.136, 8.152, 10.422], [9.907, 4.897, 6.972], [8.15, 0.287, 3.476], [5.116, 7.269, 4.919], [2.809, 9.863, 4.061], [2.927, 5.56, 3.141], [6.305, 2.576, 0.876]], "O": [[4.525, 8.658, 8.747], [8.519, 1.804, 1.744], [6.694, 4.822, 10.656], [2.685, 6.839, 8.83], [7.127, 8.097, 9.214], [2.608, 7.219, 1.48], [3.414, 7.519, 6.49], [10.549, 0.4, 1.725], [7.614, 7.113, 4.12], [4.528, 7.163, 2.8], [5.445, 6.588, 7.624], [6.724, 8.786, 6.315], [5.162, 2.827, 4.748], [8.345, 6.801, 6.745], [6.638, 0.511, 5.148], [5.149, 7.054, 10.745], [2.137, 7.587, 4.318], [2.799, 1.277, 6.947], [8.061, 10.299, 0.747], [9.652, 5.567, 4.906], [5.941, 0.165, 7.563], [0.198, 8.398, 8.901], [10.088, 10.246, 10.301], [1.697, 4.385, 10.7], [10.71, 5.656, 8.915], [9.419, 1.807, 10.214], [1.828, 10.556, 9.074], [0.439, 6.935, 0.541], [3.813, 3.691, 6.547], [5.628, 9.672, 0.066], [1.833, 0.883, 2.81], [9.362, 4.891, 0.398], [6.073, 0.678, 2.083], [4.736, 2.226, 8.539], [9.215, 2.531, 7.985], [1.682, 9.426, 6.247], [10.295, 3.454, 3.366], [9.847, 8.279, 4.893], [0.501, 9.638, 3.438], [7.826, 2.496, 4.272], [1.578, 9.025, 0.327], [10.37, 2.8, 6.044], [2.813, 3.135, 2.566], [9.32, 8.528, 2.614], [6.782, 8.969, 2.489], [7.856, 6.832, 1.333], [3.705, 9.309, 2.05], [6.756, 2.56, 6.769], [2.279, 3.231, 8.683], [4.028, 2.108, 0.758], [4.558, 9.72, 5.339], [1.699, 2.56, 4.483], [0.876, 6.838, 6.644], [10.734, 0.763, 7.277], [4.464, 4.358, 1.495], [4.401, 5.099, 4.747], [3.888, 4.618, 9.693], [10.395, 0.96, 4.081], [7.26, 1.849, 9.243], [7.57, 4.336, 2.242]], "Si": [[7.848, 7.766, 2.661], [6.525, 10.129, 1.341], [5.627, 8.309, 9.896], [9.346, 0.673, 0.673], [1.899, 7.832, 5.874], [8.915, 6.913, 5.196], [0.077, 2.484, 4.513], [7.891, 5.203, 0.926], [3.984, 7.28, 7.979], [6.155, 1.703, 8.016], [0.732, 9.634, 9.79], [3.378, 2.596, 7.652], [6.557, 2.173, 5.198], [5.859, 10.138, 6.117]]}}, "run_times": ["melt and quench on the learned potential PET-MAD-S 1.6 (with VASP's single points, to correct its pressure), 6 runs (98 to 102 atoms): 2,841 to 8,185 s each on 4 vCPUs (AMD EPYC, Intel Xeon).", "r²SCAN+rVV10 relaxation in VASP, 6 runs (98 to 102 atoms): 354 to 1,032 s each on 16 vCPUs (AMD EPYC, Intel Xeon).", "r²SCAN response to a field in VASP, 4 runs (98 to 100 atoms): 1,713 to 2,471 s each on 16 vCPUs (AMD EPYC).", "r²SCAN+rVV10 force constants in VASP, 4 runs (98 to 100 atoms): 540 to 952 s each on 16 vCPUs (AMD EPYC, Intel Xeon).", "r²SCAN+rVV10 elastic constants in VASP, 6 runs (98 to 102 atoms): 854 to 1,527 s each on 16 vCPUs (AMD EPYC, Intel Xeon).", "HSE06 levels in VASP, 4 runs (98 to 100 atoms): 184 to 236 s each on 16 vCPUs (AMD EPYC).", "r²SCAN optical spectrum in VASP, 4 runs (98 to 100 atoms): 347 to 797 s each on 16 vCPUs (AMD EPYC, Intel Xeon).", "r²SCAN response to a field in VASP (again, by damped steps, as the Born charges had missed their sum rule), 2 runs (100 atoms): 1,430 to 1,923 s each on 16 vCPUs (AMD EPYC, Intel Xeon)."]}